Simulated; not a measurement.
{"formula": "La2SnS5", "space_group": "Pbam", "property": "self-trapping of a carrier as a small polaron", "of": {"carrier": "electron"}, "method": {"name": "r²SCAN supercell at one k-point, searched from several distortions in PBEsol, with the carrier's self-interaction avoided by taking its energy from an orbital of the distorted, neutral cell and its forces from a run with a twentieth of it, and corrected for the cell's size", "program": "VASP 6.6.1, with our DFT code for the permittivities, and pydefect 0.10.1 for the correction", "known_error": "In 34 cases in oxides and halides, of which only three were free holes, it agreed with measurement on whether a carrier traps itself."}, "notes": ["The values leave out spin–orbit coupling."], "caution": "Some of these results are doubtful; see the notes after them.", "values": {"trapping_energy_eV": null}, "structure": {"cell": {"a": 7.978, "b": 11.352, "c": 4.024}, "sites": [["La", "4g", 0.0742, 0.3312, 0], ["Sn", "2b", 0, 0, 0.5], ["S", "2d", 0, 0.5, 0.5], ["S", "4g", 0.1867, 0.0697, 0], ["S", "4h", 0.1431, 0.7987, 0.5]], "relaxed_in": "r²SCAN", "starting_structure": "a calculated one from the Materials Project"}, "ground_state": {"method": "r²SCAN", "program": "our DFT code", "energy_above_hull_meV_per_atom": 0, "magnetic_order": "none"}, "notes_on_the_results": {"notes": ["The supercell has 64 atoms, and its images lie 11.3 Å apart. In that cell, at one mean-value k-point, away from Γ, VASP relaxed three starting distortions with PBEsol. In r²SCAN, at that k-point, the undistorted cell's lowest empty orbital is 43% on S, 41% on Sn and 16% on La, counting only what lies within spheres about the atoms, which would miss much of it if it is s-like. The electron's level is the energy of the lowest empty orbital of the distorted, neutral cell.", "Self-trapping energy: not settled, since from one starting structure its level reached the other band edge, which a semilocal gap puts too near, and the method can't follow it there.", "No starting structure that finished left the electron localised.", "The remaining notes are on the crystal's structure and ground state.", "In r²SCAN, a gap as narrow as this crystal's is often half the real one, or less."]}, "run_times": {"this_property": ["Our DFT code, r²SCAN single point (16 atoms, 24 k-points): 13 s on 4 vCPUs (AMD EPYC).", "Our DFT code, r²SCAN DFPT permittivity and Born charges with their ground state (16 atoms, 30 k-points): 2.5 min on 16 vCPUs (AMD EPYC).", "Our DFT code, r²SCAN DFPT Γ-point phonons with their ground state (16 atoms, 30 k-points): 21 min on 16 vCPUs (AMD EPYC)."]}}